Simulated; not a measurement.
{"formula": "CuSbS2", "space_group": "C2/c", "property": "elastic stiffness", "method": {"name": "r²SCAN, from the stresses under strains of about 1% with the atoms relaxed, at 0 K", "program": "dft", "known_error": "In our tests of r²SCAN on semiconductors and insulators without moments, the bulk modulus was typically 6% from the measured one (167 crystals), and the shear modulus 4%, mostly too high (57)."}, "notes": ["The constants are the independent ones, in Voigt's notation, with x along a and y in the plane of a and b.", "The first three moduli are a polycrystal's, as Hill's means of Reuss's and Voigt's bounds, and they give the sound speeds and the Debye temperature. The hydrostatic bulk modulus is a single crystal's, in the limit of zero pressure. The minimum conductivity is Cahill's estimate of what vibrations alone would carry in the same solid fully disordered, at high temperature, and isn't the crystal's.", "An elastically stable crystal can still have unstable vibrations.", "The values leave out spin–orbit coupling.", "The remaining notes are on the crystal's structure and ground state.", "r²SCAN puts Cu's and Ag's filled d levels too high, so such a compound's gap is typically 0.6 to 1.1 eV too narrow, and can close."], "caution": "Some of these results are doubtful; see the notes after them.", "values": {"bulk_modulus_GPa": 31.5, "shear_modulus_GPa": 17.6, "young_modulus_GPa": 44.5, "poisson_ratio": 0.26, "elastically_stable": true, "elastic_constants_GPa": {"C11": 80.1, "C12": 28.8, "C13": 18.2, "C22": 37.6, "C23": 23.1, "C33": 58.1, "C44": 19.9, "C55": 16.7, "C66": 31.0, "C15": -11.7, "C25": -3.5, "C35": -14.6, "C46": 0.4}, "density_g_per_cm3": 4.81, "hydrostatic_bulk_modulus_GPa": 27.9, "bulk_modulus_bounds_GPa": [27.9, 35.1], "shear_modulus_bounds_GPa": [14.6, 20.6], "universal_anisotropy_index": 2.3, "bulk_over_shear_modulus": 1.79, "young_moduli_along_x_y_z_GPa": [51.9, 20.6, 33.7], "linear_compressibilities_along_x_y_z_per_TPa": [7.12, 14.1, 14.6], "longitudinal_sound_speed_km_per_s": 3.38, "transverse_sound_speed_km_per_s": 1.91, "mean_sound_speed_km_per_s": 2.13, "debye_temperature_K": 228, "minimum_lattice_thermal_conductivity_W_per_m_K": 0.52}, "measured": ["Measured on CuSbS2 (Pnma): bulk modulus 49 GPa (single crystal, synchrotron single-crystal XRD in neon).", "Measured on CuSbS2 (orthorhombic, Pnma): density 4.98 g/cm³.", "Measured on CuSbS2 (chalcostibite, Pnma): density 4.95 g/cm³.", "Measured on CuSbS2 (chalcostibite, Pnma): density 4.959 g/cm³ (natural mineral, specific gravity).", "Measured on CuSbS2 (Pnma): longitudinal speed of sound 3.13 km/s (single crystal, ultrasound)."], "structure": {"cell": {"a": 11.774, "b": 4.743, "c": 12.618, "beta": 101.89}, "sites": [["Cu", "4a", 0, 0, 0], ["Cu", "4e", 0, 0.483, 0.25], ["Sb", "8f", 0.2494, 0.4375, 0.12], ["S", "8f", 0.0966, 0.2658, 0.408], ["S", "8f", 0.1317, 0.2125, 0.6965]], "relaxed_in": "r²SCAN", "starting_structure": "a calculated one from the Alexandria database"}, "ground_state": {"method": "r²SCAN", "program": "dft", "energy_above_hull_meV_per_atom": 37, "magnetic_order": "none"}, "notes_on_the_results": {"notes": ["The crystal is so anisotropic that its polycrystal's shear modulus, and what follows from that, is only a rough guide.", "The remaining notes are on the crystal's structure and ground state.", "Another structure of this formula, a measured one (COD 9009503) in space group Pnma, lies 29 meV per atom below the crystal."]}, "run_times": {"this_property": ["r²SCAN relaxation in a fixed cell for the elastic constants, 9 runs (16 atoms, 60 k-points): from 10 s (5 steps) to 45 s (6 steps) on 16 vCPUs, summing to 4.2 min."]}}